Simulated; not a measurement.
{"formula": "Fe5As", "space_group": "C2/m", "property": "plasma frequency and Fermi velocity", "method": {"name": "r²SCAN", "program": "The DFT code and BoltzTraP2 26.3.1", "known_error": "In our tests on 28 metals, its plasma frequencies missed the measured ones by 13% in the median and were mostly too high, most of all in the magnets Fe and FeSn, at 1.7 and 2.6 times the measured."}, "notes": ["BoltzTraP2 interpolated the bands from 2018 irreducible k-points. The sums over the Fermi surface are at 300 K, without spin–orbit coupling. The plasma frequency is Drude's, unscreened. All electrons are taken to have one mean free path λ, which isn't calculated. Correlations that make electrons heavier are left out.", "These are the figures of the magnetic order that is given, and can change much with that order.", "The remaining notes are on the crystal's structure and ground state.", "r²SCAN puts the magnetic metals Cr, Fe and Co too low in energy beside many of their compounds, so one that has been made can seem unstable, most of all where that element is among its competing phases.", "r²SCAN can give a metal moments that are too large, or that the real one lacks, and can choose the wrong order."], "values": {"plasma_frequency_eV": 4.54, "rms_fermi_velocity_1e5_m_per_s": 4.14, "resistivity_times_mean_free_path_1e-16_ohm_m2": 12.6, "lowest_plasma_frequency_eV": 4.05, "highest_plasma_frequency_eV": 4.8, "resistivity_times_mean_free_path_along_best_axis_1e-16_ohm_m2": 11.1, "resistivity_times_mean_free_path_along_worst_axis_1e-16_ohm_m2": 15.7, "spin_polarisation_of_current_percent": 71}, "structure": {"cell": {"a": 8.74, "b": 3.092, "c": 5.777, "beta": 108.7}, "sites": [["Fe", "2a", 0, 0, 0], ["Fe", "4i", 0.3338, 0, 0.163], ["Fe", "4i", 0.3272, 0, 0.6706], ["As", "2c", 0, 0, 0.5]], "relaxed_in": "r²SCAN", "starting_structure": "a calculated one from the Alexandria database"}, "ground_state": {"method": "r²SCAN", "program": "dft", "energy_above_hull_meV_per_atom": 47, "magnetic_order": "ferromagnetic"}, "notes_on_the_results": {"notes": ["The plasma frequency is 4.80 eV at 5° from the normal to the ab plane, 4.73 along b and 4.05 at 5° from a, with a root mean square of 4.54.", "The resistivity times λ is 11.1 × 10⁻¹⁶ Ω m² normal to the ab plane, 11.9 along b and 15.7 along a, with a harmonic mean of 12.6.", "The mean plasma frequency is 4.20 eV for the majority spin and 1.72 eV for the minority spin, which add in squares. In these sums the two spins have 0.18 and 0.39 states per eV and atom, with root-mean-square velocities of 6.85 and 1.89 × 10⁵ m/s. With one relaxation time, the current's spin polarisation is 71%, in favour of the majority spin."]}, "run_times": {"this_property": ["r²SCAN single point with band energies, 9 runs (6 atoms, 1,280 k-points, spin-polarised): from 14 s (bands at 426 k-points) to 31 s (bands at 505 k-points) on 16 vCPUs, summing to 2.9 min.", "BoltzTraP2, band interpolation and Boltzmann transport, 3 runs (6 atoms): from 20 s (10 bands, 262 irreducible k-points) to 35 s (11 bands, 2,018 irreducible k-points) on 4 vCPUs (AMD EPYC), summing to 83 s.", "Together these used 51 vCPU-minutes."]}}